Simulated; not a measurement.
{"formula": "ScIr4Ga3", "space_group": "P4/mmm", "property": "Mössbauer parameters", "of": {"nucleus": "193Ir"}, "method": {"name": "r²SCAN", "program": "dft", "known_error": "These runs use's own PAW data, which differ from the ground state's."}, "notes": ["Spin–orbit coupling is left out, which can move the gradients at and beside Ir. In our tests it moved some heavy elements' by next to nothing, and Bi's in Bi₂Se₃ by over half."], "values": {"sites": {"Ir": {"isomer_shift_mm_per_s": -0.75, "quadrupole_splitting_mm_per_s": 1.55, "Vzz_1e21_V_per_m2": 9.91, "asymmetry": 0.29, "Vzz_axis": "along c"}}}, "structure": {"cell": {"a": 4.228, "c": 6.463}, "sites": [["Sc", "1a", 0, 0, 0], ["Ir", "4i", 0, 0.5, 0.2645], ["Ga", "1b", 0, 0, 0.5], ["Ga", "1c", 0.5, 0.5, 0], ["Ga", "1d", 0.5, 0.5, 0.5]], "relaxed_in": "r²SCAN", "starting_structure": "a calculated one from the Alexandria database"}, "ground_state": {"method": "r²SCAN", "program": "dft", "energy_above_hull_meV_per_atom": 0, "magnetic_order": "none"}, "notes_on_the_results": {"notes": ["The parameters are for atoms at rest. Velocities are for the γ ray of 73 keV. The splitting has the sign of eQVzz, for the ground level's tabulated quadrupole moment Q of +751 mb (Stone, IAEA, INDC(NDS)-0833, 2021).", "By Löwdin's projections in the DFT code, Ir's d orbitals hold 8.14 electrons, and dxy + dx²−y² − (dxz + dyz)/2 − dz² is −0.06, with z along the axis of Vzz. These counts move charge from anions to cations, so they compare only between sites with like neighbours, and to about 0.03 electron. A positive imbalance makes Vzz more positive, but uneven p orbitals, which aren't counted, often outweigh it.", "The isomer shift is against Ir metal, from the density at the nucleus by a straight line that is fitted to the measured shifts of 7 sites. So few sites make the known error itself unsure, and five of them are complex ions, which we calculated in salts of our own choice."]}, "run_times": {"this_property": ["r²SCAN single point with electric field gradients (8 atoms, 3,528 k-points): 65 s on 4 vCPUs (Intel Xeon).", "r²SCAN single point with electric field gradients on a coarser k-mesh as a check (8 atoms, 1,620 k-points): 52 s on 4 vCPUs (Intel Xeon).", "r²SCAN single point (8 atoms, 720 k-points): 19 s on 4 vCPUs (AMD EPYC).", "Together these used 9.1 vCPU-minutes."]}}